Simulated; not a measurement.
{"formula": "W2NiP3", "space_group": "C2/m", "property": "surface energy and work function", "of": {"face": "(0 0 1)", "terminations": ["half a plane of P, with P at 0.28 Å and W at 0.48 Å beneath it as cut", "half a plane of P, with W at 1.52 Å beneath it as cut"]}, "method": {"name": "r²SCAN on a slab", "program": "dft", "known_error": "In our r²SCAN tests, work functions were 0.2 eV too low on average and up to 0.7 (37 faces of 16 crystals), and five elements' mean surface energies within 21% of measurement; compounds' are untested."}, "notes": ["The slab has no spin, so any moment that Ni would take up at the face is left out.", "The surface stress is rough: in our test on one face of a metal, it went from 0.8 to 1.9 N/m with the mesh and the thickness.", "The cut leaves half of one plane on each side, and a face that ends in a whole plane can have very different values.", "The cut breaks 21.9 W–P (2.50 to 2.53 Å), 7.3 Ni–P (2.35 to 2.57 Å) and 4.9 W–W (3.12 Å) bonds per nm², for the two new faces together.", "The slab's two sides differ, so its energy and stress are their means, and any pair of numbers is in the order of the terminations.", "The slab is bare and stoichiometric. A learned potential (PET-OMat) chose its cut and starting positions, from which r²SCAN relaxed it, with its middle held. A reconstruction may have been missed, and no other thickness was tried.", "The values leave out spin–orbit coupling."], "caution": "Some of these results are doubtful; see the notes after them.", "values": {"mean_surface_energy_J_per_m2": 1.76, "work_function_eV": [4.69, 5.2], "mean_tensile_surface_stress_averaged_over_directions_N_per_m": 0.4, "outer_atoms_move_out_from_slab_middle_A": [{"P": -0.01}, {"P": 0.21}]}, "structure": {"cell": {"a": 12.579, "b": 3.268, "c": 8.471, "beta": 105.17}, "sites": [["W", "4i", 0.1747, 0, 0.8753], ["W", "4i", 0.3226, 0, 0.6314], ["Ni", "2a", 0, 0, 0], ["Ni", "2d", 0, 0.5, 0.5], ["P", "4i", 0.0193, 0, 0.3102], ["P", "4i", 0.3185, 0, 0.3448], ["P", "4i", 0.3746, 0, 0.9368]], "relaxed_in": "r²SCAN", "starting_structure": "a calculated one from the Materials Project", "slab": {"atoms": 48, "thickness_A": 16.4, "surface_cell": {"a": 6.54, "b": 6.5, "gamma": 104.6}}}, "ground_state": {"method": "r²SCAN", "program": "dft", "energy_above_hull_meV_per_atom": 45, "magnetic_order": "none"}, "notes_on_the_results": {"notes": ["Relaxing forms new W–P bonds of 2.33 Å in place of severed ones.", "It moves P atoms by up to 2.8 Å, so the values are of a face that has rearranged, and may no longer end as it was cut.", "Another cut of this face gives 1.89 J/m², as the mean of its two sides."]}, "run_times": {"this_property": ["The learned potential PET-OMat, first guess at the structure, which DFT may not use (12 atoms): 9 s on 4 vCPUs (AMD EPYC).", "The learned potential PET-OMat, screening and relaxations of candidate slabs, 3 runs (at most 112 atoms): from 77 s (1 face) to 8.4 min (15 faces) on 16 vCPUs (AMD EPYC), summing to 11 min.", "r²SCAN relaxation in a fixed cell, 7 runs (cell with vacuum): from 63 s (24 atoms, 72 k-points, 6 steps) to 2.3 min (48 atoms, 36 k-points, 7 steps) on 16 vCPUs (AMD EPYC), summing to 11 min.", "r²SCAN single point, 13 runs: from 28 s (12 atoms, 1,224 k-points) to 2.6 min (48 atoms, 81 k-points, cell with vacuum) on 16 vCPUs (AMD EPYC), summing to 18 min.", "Together these used 11 vCPU-hours.", "These runs were for 7 cuts of its faces together."]}}